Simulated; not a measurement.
{"what": "The passage of one Zn atom through graphene with a four-atom hole (one C and its three neighbours) whose 6 rim atoms each carry one H.", "series": ["Metals through graphene with a four-atom hole (one C and its three neighbours) whose 6 rim atoms each carry one H (the metal changes)", "Zn through openings in graphene (the opening changes)"], "method": "Plane-wave PAW DFT in our DFT code, with a smooth cutoff about 510 eV, Gaussian smearing of 0.05 eV, a dipole correction and a search for lower electronic states at each minimum and top. Structures, and every value that names no other method, are from r²SCAN+rVV10 on a shifted 2×2 k-mesh, at its own lattice constant. The values of HSE06+rVV10, rev-vdW-DF2, RPBE are single points at those structures, and not their own minima or saddles. HSE06's rVV10 has our DFT code's own fitted damping. RPBE has no dispersion. VASP 6.6.1 repeated r²SCAN+rVV10's single points with its own PAW datasets, at 600 eV. Each value under energies includes the change that r²SCAN+rVV10 gave on a shifted 4×4 k-mesh. The periodic cell is neutral, with one guest, and the sheet free-standing, with no substrate, metal film or field. Energies are static, with no zero-point or thermal terms, and with collinear spin and no spin–orbit coupling.", "search": "The learned potential PET-MAD-S 1.6 proposed the structures: it dropped the atom on up to ten spots of each face (or of one, where they're alike) and put it at 16 random places in the sheet, all within 3.0 Å of the defect's middle, and relaxed 3 ways through, of which 1 had its minima relaxed in DFT. The minima and tops given here were then relaxed in r²SCAN+rVV10, with every atom free and the cell fixed, the tops by a climbing elastic band. The atom was also dropped into the widest channel in r²SCAN+rVV10 itself. The path is the lowest over all those hops, which may be joined through copies by symmetry. Hops that looked far lower than the highest weren't climbed. No path was tried on which the atom stays behind in place of one of the sheet's, so a lower route may exist. Bands were split at their relaxed dips, which then count as stops. The landings and the path were chosen on the coarser k-mesh. In choosing the deepest minimum, one more within 0.15 eV of the lowest was also compared on the finer one.", "lab_check": "The barriers are unchecked, as we found no measured one for a metal's passage through a known opening. Against related measurements, mostly on supported sheets or bulk crystals, r²SCAN+rVV10 missed two of our marks. Taking a top under the free atom's energy plus 0.3 eV as passable, it gave 4 of 5 reported outcomes (3 of them inferred with DFT's help), but not the only one that was blocked, Au at bilayer silica. For K on graphene it gave a binding 46% (0.46 eV) stronger, and a height just over 7% lower, than those on graphite, against marks of 25% and 7%. It met our marks on 6 bond lengths in graphene's holes (1.2% off on average; 4 are EXAFS fits of N-doped carbon powders) and on adatoms' sites and magnetism (5 of 6 right, but not Co's site).", "known_errors": "The search can miss a lower path or minimum. A second one, with other random starts and twice the effort, moved 5 of 58 random cases' barriers by over 0.1 eV: one down by 0.4 eV (53%), and four up by 8 to 14%. Another learned potential led DFT to a barrier over 0.1 eV lower in 2 of 27 (by 4 to 5%), and to such a deeper minimum in 1 of 28 (by 7% of its binding). Cells about twice as large moved 10 barriers by 0.05 eV on average (1.5% of their mean, but 45% of the smallest), and their binding energies by up to 7%, though the cases that depend most on the k-mesh weren't among them. In 4 cases VASP, on the same structures, differed by up to 0.02 eV in the barrier (at most 8%) and up to 0.13 eV in the binding energy (29% of that one).", "definitions": "A minimum counts if the guest has pulled none of the sheet's atoms from its place and lies within 3.8 Å of the defect's axis, or else only where no other was found. A landing is the lowest such one that an atom dropped from that side relaxed into, which can lie within the sheet, or at which the proposed paths stopped at over 0.5 Å from the middle on that side, if the way from there has the same top. A barrier is the path's top over that landing, so it leaves out the energy to get away again afterwards. The binding energy is the free atom's and the empty sheet's, less that of the deepest minimum that counts, which needn't lie on the path. A height is over the sheet's middle plane, as that lies about the atom. The solid metal is hcp Zn.", "empty_sheet": {"cell": "C68H6", "unstrained_lattice_constant_A": 2.455, "faces_are_alike": true, "widest_straight_channel_radius_to_the_nuclei_A": 1.66, "buckling_A": 1.85, "cell_moment_muB": {"r²SCAN+rVV10": 2.0, "HSE06+rVV10": 2.0, "rev-vdW-DF2": 2.0, "RPBE": 2.0, "r²SCAN+rVV10 in VASP": 2.0}, "work_function_of_the_upper_face_eV": 4.23, "about": "This is the lowest form that was found from starts near the plain cut. One whose atoms have hopped to other sites could be lower.", "largest_move_as_the_opening_relaxed_A": 1.59}, "free_atom_moment_muB": {"r²SCAN+rVV10": 0.0, "HSE06+rVV10": 0.0, "rev-vdW-DF2": 0.0, "RPBE": 0.0, "r²SCAN+rVV10 in VASP": 0.0}, "energies": {"barrier_from_above_eV": {"r²SCAN+rVV10": 1.48, "HSE06+rVV10": 1.61, "rev-vdW-DF2": 1.56, "RPBE": 1.66, "r²SCAN+rVV10 in VASP": 1.48}, "binding_energy_eV": {"r²SCAN+rVV10": 0.18, "HSE06+rVV10": 0.19, "rev-vdW-DF2": 0.16, "RPBE": -0.11, "r²SCAN+rVV10 in VASP": 0.19}, "top_over_the_free_atom_eV": {"r²SCAN+rVV10": 1.3, "HSE06+rVV10": 1.42, "rev-vdW-DF2": 1.4, "RPBE": 1.77, "r²SCAN+rVV10 in VASP": 1.29}, "deepest_minimum_over_the_solid_metal_eV": {"r²SCAN+rVV10": 1.5}, "top_over_the_solid_metal_eV": {"r²SCAN+rVV10": 2.99}, "deepest_minimum_over_an_adatom_on_the_perfect_sheet_eV": {"r²SCAN+rVV10": -0.04, "HSE06+rVV10": -0.03, "rev-vdW-DF2": -0.03, "RPBE": 0.01}, "top_over_an_adatom_on_the_perfect_sheet_eV": {"r²SCAN+rVV10": 1.44, "HSE06+rVV10": 1.57, "rev-vdW-DF2": 1.53, "RPBE": 1.67}}, "agreement": {"barrier_from_above": "The 4 functionals span 0.18 eV (12% of r²SCAN+rVV10's value), and agree on the sign.", "binding_energy": "The 4 functionals span 0.30 eV (167% of r²SCAN+rVV10's value), and differ in sign.", "top_over_the_free_atom": "The 4 functionals span 0.47 eV (36% of r²SCAN+rVV10's value), and agree on the sign."}, "rates": {"about": "log₁₀ of the passages a second of an atom at the upper landing, by Arrhenius's law with an assumed, and not calculated, attempt frequency of 10¹³ per second. It leaves out getting away on the far side, and the atom's leaving by easier ways.", "at_100_C": {"r²SCAN+rVV10": -7.0, "HSE06+rVV10": -8.7, "rev-vdW-DF2": -8.1, "RPBE": -9.4, "spread_in_decades": 2.4}, "at_400_C": {"r²SCAN+rVV10": 1.9, "HSE06+rVV10": 0.9, "rev-vdW-DF2": 1.3, "RPBE": 0.6, "spread_in_decades": 1.3}}, "landing_from_above": {"height_A": 3.2, "nearest_neighbours_A": {"H": [3.2], "C": [3.43, 3.47, 3.52, 3.56]}, "guest_hirshfeld_moment_muB": 0.0, "guest_bader_charge_e": 0.03, "largest_move_of_a_sheet_atom_A": 0.02, "cell_moment_muB": {"r²SCAN+rVV10": 2.0, "HSE06+rVV10": 2.0, "rev-vdW-DF2": 2.0, "RPBE": 2.0, "r²SCAN+rVV10 in VASP": 2.0}, "work_function_of_the_upper_face_eV": 4.29}, "top_of_the_path": {"height_A": 1.75, "nearest_neighbours_A": {"H": [2.27], "C": [2.39, 2.63]}, "guest_hirshfeld_moment_muB": 0.3, "guest_bader_charge_e": 0.23, "largest_move_of_a_sheet_atom_A": 1.49, "cell_moment_muB": {"r²SCAN+rVV10": 2.0, "HSE06+rVV10": 2.0, "rev-vdW-DF2": 1.99, "RPBE": 2.0, "r²SCAN+rVV10 in VASP": 2.0}, "work_function_of_the_upper_face_eV": 4.23, "energy_of_bending_the_sheet_alone_eV": 1.3}, "path": {"about": "From above to below, in r²SCAN+rVV10, without the finer mesh. Energies count from the landing from above, and the images' include the smearing's entropy.", "steps": [{"minimum_eV": 0.0, "height_A": 3.2, "nearest_neighbours_A": {"H": [3.2], "C": [3.43, 3.47, 3.52, 3.56]}}, {"hop": "climbed", "top_eV": 1.49, "images_height_A": [3.2, 2.86, 1.75, 0.86], "images_eV": [0.0, 0.12, 1.49, 1.27], "images_cell_moment_muB": [2.0, 2.0, 2.0, 0.0]}, {"minimum_eV": 1.27, "height_A": 0.96, "nearest_neighbours_A": {"C": [1.93, 1.98]}}, {"hop": "climbed", "top_eV": 1.36, "images_height_A": [0.96, 0.51, -0.01, -0.55, -0.99], "images_eV": [1.27, 1.32, 1.36, 1.31, 1.27], "images_cell_moment_muB": [0.0, 0.0, 0.0, 0.0, 0.0]}, {"minimum_eV": 1.27, "height_A": -0.99, "nearest_neighbours_A": {"C": [1.92, 1.98]}}, {"hop": "climbed", "top_eV": 1.48, "images_height_A": [-0.99, -1.57, -1.76, -2.38, -3.14, -3.2], "images_eV": [1.27, 1.28, 1.48, 0.54, 0.03, 0.0], "images_cell_moment_muB": [0.0, 2.0, 2.0, 2.0, 2.0, 2.0]}, {"minimum_eV": 0.0, "height_A": -3.2, "nearest_neighbours_A": {"H": [3.2], "C": [3.43, 3.47, 3.52, 3.56]}}], "crosses_this_far_from_the_axis_A": 1.3}, "structures": {"about": "Cartesian positions in Å, from r²SCAN+rVV10, of the guest and of 24 of the sheet's atoms about its way.", "cell": [[14.728, 0.0, 0.0], [-7.364, 12.755, 0.0], [0.0, 0.0, 14.0]], "empty": ["C -1.37 2.21 0.92", "C -1.26 3.55 0.54", "C 1.23 -2.29 -0.92", "C 2.45 -2.87 -0.54", "C 2.52 0.05 -0.02", "C 3.68 -0.70 -0.20", "C 1.30 2.16 0.02", "C 2.51 1.45 0.00", "C 1.24 3.54 0.20", "C 3.68 -2.13 -0.35", "C -3.67 -0.69 0.25", "C -3.65 -2.11 0.00", "C -2.43 -2.83 -0.25", "C -2.55 0.05 0.67", "C -2.54 1.46 0.68", "C 0.00 -4.30 -0.33", "C -1.23 -2.23 -0.67", "C -0.01 -2.93 -0.68", "H -1.23 -1.19 -0.97", "H -1.65 -0.47 0.97", "H -0.54 1.70 1.38", "H 0.41 1.59 -0.18", "H 1.58 -0.44 0.17", "H 1.20 -1.31 -1.38"], "landing_from_above": ["Zn 0.96 -2.47 2.57", "C -1.37 2.21 0.93", "C -1.26 3.55 0.55", "C 1.23 -2.29 -0.94", "C 2.45 -2.87 -0.55", "C 2.52 0.05 -0.01", "C 3.68 -0.70 -0.19", "C 1.30 2.15 0.03", "C 2.51 1.45 0.01", "C 1.24 3.54 0.21", "C 3.67 -2.13 -0.35", "C -3.67 -0.69 0.25", "C -3.65 -2.11 0.00", "C -2.43 -2.83 -0.25", "C -2.55 0.05 0.67", "C -2.54 1.46 0.68", "C 0.00 -4.30 -0.34", "C -1.23 -2.23 -0.68", "C -0.01 -2.93 -0.69", "H -1.23 -1.19 -0.97", "H -1.65 -0.47 0.97", "H -0.54 1.70 1.39", "H 0.41 1.58 -0.15", "H 1.58 -0.44 0.18", "H 1.21 -1.31 -1.38"], "top_of_the_path": ["Zn -0.47 -0.89 1.50", "C -1.38 2.24 1.03", "C -1.25 3.57 0.58", "C 1.23 -2.29 -0.98", "C 2.46 -2.87 -0.62", "C 2.54 0.05 -0.08", "C 3.70 -0.70 -0.28", "C 1.32 2.14 0.06", "C 2.53 1.44 -0.02", "C 1.25 3.53 0.22", "C 3.69 -2.13 -0.44", "C -3.68 -0.71 0.39", "C -3.64 -2.10 0.09", "C -2.41 -2.83 -0.18", "C -2.63 0.04 1.09", "C -2.53 1.48 0.83", "C 0.02 -4.30 -0.36", "C -1.23 -2.22 -0.63", "C 0.00 -2.93 -0.71", "H -1.26 -1.18 -0.93", "H -2.55 -0.26 2.13", "H -0.54 1.75 1.49", "H 0.42 1.57 -0.08", "H 1.61 -0.45 0.14", "H 1.19 -1.31 -1.42"]}, "run_times": ["relaxation with r²SCAN+rVV10 in our DFT code (2 atoms): 4 s on 8 vCPUs (AMD EPYC).", "starting structures, relaxed by the learned potential PET-MAD-S 1.6 (74 atoms): 132 s on 4 vCPUs (AMD EPYC).", "r²SCAN+rVV10 relaxations in our DFT code, with searches for lower electronic states, 19 runs (74 to 75 atoms): 204 to 656 s each on 16 vCPUs (AMD EPYC, Intel Xeon).", "a search for resting places and paths, by the learned potential PET-MAD-S 1.6 (75 atoms): 347 s on 8 vCPUs (Intel Xeon).", "r²SCAN+rVV10 climbing elastic band in our DFT code, with a search for lower electronic states at its top, 3 runs (75 atoms): 908 to 1,272 s each on 16 vCPUs (AMD EPYC).", "single points in our DFT code, with searches for lower electronic states, by r²SCAN+rVV10, rev-vdW-DF2, RPBE, 5 runs (1 to 75 atoms): 21 to 1,622 s each on 16 vCPUs (AMD EPYC, AMD EPYC 9755, Intel Xeon, Intel Xeon 6975P-C).", "HSE06+rVV10 single point in our DFT code, started from r²SCAN+rVV10's, with searches for lower electronic states, 2 runs (75 atoms): 2,587 to 2,710 s each on 16 vCPUs (Intel Xeon, Intel Xeon Platinum 8375C).", "single points in our DFT code, with searches for lower electronic states, by r²SCAN+rVV10 (74 atoms): 207 s on 16 vCPUs (Intel Xeon).", "HSE06+rVV10 single point in our DFT code, started from r²SCAN+rVV10's, with searches for lower electronic states, 2 runs (1 to 74 atoms): 19 to 47 s each on one H200.", "r²SCAN+rVV10 relaxation of the solid metal in our DFT code (2 atoms): 8 s on 8 vCPUs (AMD EPYC)."]}